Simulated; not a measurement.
{"formula": "Zr2Co12P7", "space_group": "P-6", "property": "surface energy and work function", "of": {"face": "(1 2 -3 1)", "terminations": ["P, with 2 P at 0.14 Å beneath it as cut", "P, with CoP at 0.15 Å beneath it as cut"]}, "method": {"name": "r²SCAN on a slab", "program": "dft", "known_error": "In our r²SCAN tests on four faces of Fe and Ni, work functions were 0.25 to 1.0 eV too low, and Fe's mean surface energy matched measurement; other magnets' are untested."}, "notes": ["The surface stress is rough: in our test on one face of a metal, it went from 0.8 to 1.9 N/m with the mesh and the thickness.", "The moments are sizes, for each element's outermost atoms, however deep those lie. Each is within a sphere whose radius is about 0.4 of its atom's shortest bond, so a change in that bond at the face changes the value by that alone.", "The slab's two sides differ, so its energy and stress are their means, and any pair of numbers is in the order of the terminations.", "The slab is bare and stoichiometric. A learned potential (PET-OMat) chose its cut and starting positions, from which r²SCAN relaxed it, with its middle held. A reconstruction may have been missed, and no other thickness was tried.", "The remaining notes are on the crystal's structure and ground state.", "r²SCAN can give a metal moments that are too large, or that the real one lacks, and can choose the wrong order."], "caution": "Some of these results are doubtful; see the notes after them.", "structure": {"cell": {"a": 8.836, "c": 3.546}, "sites": [["Zr", "1a", 0, 0, 0], ["Zr", "1d", "1/3", "2/3", 0.5], ["Co", "3j", 0.1027, 0.3958, 0], ["Co", "3j", 0.3921, 0.2136, 0], ["Co", "3k", 0.0507, 0.7698, 0.5], ["Co", "3k", 0.5348, 0.1003, 0.5], ["P", "1e", "2/3", "1/3", 0], ["P", "3j", 0.0775, 0.6281, 0], ["P", "3k", 0.2588, 0.0419, 0.5]], "relaxed_in": "r²SCAN", "starting_structure": "a calculated one from the Materials Project", "slab": {"atoms": 105, "thickness_A": 11.2, "surface_cell": {"a": 9.52, "b": 11.33, "gamma": 97.4}}}, "values": {"mean_surface_energy_J_per_m2": 1.95, "work_function_eV": [4.51, 4.46], "mean_tensile_surface_stress_averaged_over_directions_N_per_m": 2.1, "outer_atoms_move_out_from_slab_middle_A": [{"P": 0.0}, {"P": 0.0}], "moment_within_spheres_of_topmost_atoms_μB": [{"Co": 1.06}, {"Co": 0.43}], "their_moment_within_spheres_in_the_crystal_μB": [{"Co": {"least": 0.44, "greatest": 1.26}}, {"Co": 0.47}]}, "ground_state": {"method": "r²SCAN", "program": "dft", "energy_above_hull_meV_per_atom": 0, "magnetic_order": "ferromagnetic"}, "notes_on_the_results": {"notes": ["The slab was started in the crystal's magnetic order, and no other was tried, but the spins of some Co atoms near a face turned over.", "The cut breaks 20.6 Co–P (2.11 to 2.52 Å), 17.8 Co–Co (2.48 to 2.66 Å), 11.2 Zr–Co (2.85 to 3.14 Å), 5.6 Zr–P (2.76 to 2.77 Å) and 1.9 Zr–Zr (3.55 Å) bonds per nm², for the two new faces together."]}, "run_times": {"this_property": ["The learned potential PET-OMat, first guess at the structure, which DFT may not use (21 atoms): 7 s on 4 vCPUs (Intel Xeon).", "The learned potential PET-OMat, screening and relaxations of candidate slabs, 4 runs: from 58 s (at most 96 atoms, 1 face) to 3.5 min (at most 96 atoms, 8 faces) on 16 vCPUs (AMD EPYC), summing to 8.9 min.", "r²SCAN relaxation in a fixed cell (105 atoms, 16 k-points, spin-polarised, cell with vacuum, 7 steps): 21 min on 32 vCPUs (Intel Xeon).", "r²SCAN relaxation in a fixed cell, 3 runs (spin-polarised, cell with vacuum): from 4.0 min (42 atoms, 55 k-points, 6 steps) to 20 min (63 atoms, 33 k-points, 6 steps) on 16 vCPUs (Intel Xeon), summing to 32 min.", "r²SCAN single point, 7 runs (spin-polarised): from 3.3 min (21 atoms, 960 k-points) to 27 min (105 atoms, 30 k-points, cell with vacuum) on 16 vCPUs, summing to 64 min.", "Together these used 39 vCPU-hours.", "These runs were for 4 cuts of its faces together."]}}